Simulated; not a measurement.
{"formula": "C13H9MnNO5", "space_group": "Imma", "property": "orbital make-up of the electronic states", "method": {"name": "r²SCAN+rVV10, with Löwdin's projections of the states", "program": "our DFT code", "known_error": "In our tests on 61 crystals, our DFT code and VASP agreed within 0.05 eV on a centre and 1 point on a share nine times in ten, but another choice of orbitals often changes a share by 10 to 60% of itself, and typically moves a centre by 0.1 eV, or by 0.3 for an early metal's d and 0.7 for a metal's p."}, "notes": ["Our DFT code projects the states on free atoms' orbitals, made orthogonal by Löwdin's method, and our own script averages over energy, so counts and shares are approximate.", "A shell's centre is the mean energy of the middle 80% of its filled states, over all its element's atoms, and its marks are the means around their 10% and 90% points. Its count includes its share of the bonds, so a formally empty shell has one too.", "Energies are from the valence-band top, and states are counted down to −12 eV. A shell may have gaps between its marks, so its centre is a mean and needn't be a level. Weight in a distant band can pull a mark far out, and the centre too.", "The shares of the highest filled and the lowest empty state are means over any states that are degenerate with them. Those within 0.3 eV can differ, since a flatter band nearby can outweigh that state.", "The rest of the states lies in shells that aren't named, such as most elements' outer s, or in no orbital, as between the atoms. Most metals' empty p shells aren't projected on, so their neighbours' counts and shares take in part of that weight.", "The remaining notes are on the crystal's structure and ground state.", "Without a U, the gap in r²SCAN+rVV10 of a compound with moments on an open d shell can be several times too narrow.", "r²SCAN+rVV10 can choose the wrong magnetic order, or give one to a crystal that really has none."], "caution": "Some of these results are doubtful; see the notes after them.", "values": {"filled_shells": {"N 2p": {"electrons_per_atom": 2.2, "centre_eV": -8.11, "lower_mark_eV": -10.0, "upper_mark_eV": -3.4}, "H 1s": {"electrons_per_atom": 0.6, "centre_eV": -7.42, "lower_mark_eV": -10.5, "upper_mark_eV": -4.9}, "Mn 3d": {"electrons_per_atom": 5.2, "centre_eV": -1.8, "lower_mark_eV": -4.9, "upper_mark_eV": -0.1}, "C 2p": {"electrons_per_atom": 2.5, "centre_eV": -6.27, "lower_mark_eV": -9.9, "upper_mark_eV": -2.8}, "O 2p": {"electrons_per_atom": 4.7, "centre_eV": -4.78, "lower_mark_eV": -8.9, "upper_mark_eV": -2.3}}, "shares_within_0.3_eV_of_the_valence_band_top_percent": {"Mn 3d": 62, "O 2p": 23, "C 2p": 9, "the rest": 5}, "shares_within_0.3_eV_of_the_conduction_band_bottom_percent": {"C 2p": 70, "O 2p": 13, "N 2p": 10, "Mn 3d": 2, "the rest": 4}, "shares_of_the_highest_filled_state_percent": {"Mn 3d": 63, "O 2p": 27, "C 2p": 5, "the rest": 5}, "shares_of_the_lowest_empty_state_percent": {"C 2p": 70, "O 2p": 17, "Mn 3d": 5, "N 2p": 2, "the rest": 5}}, "structure": {"cell": {"a": 7.184, "b": 19.56, "c": 9.202}, "sites": [["N", "4e", 0, 0.25, 0.5176], ["H", "4e", 0, 0.25, 0.9331], ["H", "8h", 0, 0.1455, 0.5191], ["H", "8h", 0, 0.14, 0.7937], ["H", "16j", 0.2033, 0.0605, 0.455], ["Mn", "4c", 0.25, 0.25, 0.25], ["C", "4e", 0, 0.25, 0.8157], ["C", "8h", 0, 0.0678, 0.0483], ["C", "8h", 0, 0.1413, 0.0957], ["C", "8h", 0, 0.1897, 0.5889], ["C", "8h", 0, 0.1889, 0.7385], ["C", "16j", 0.1677, 0.0335, 0.0242], ["O", "4e", 0, 0.25, 0.3736], ["O", "16j", 0.156, 0.1699, 0.1118]], "relaxed_in": "r²SCAN+rVV10", "starting_structure": "a measured one from the Crystallography Open Database"}, "ground_state": {"method": "r²SCAN+rVV10", "program": "our DFT code", "energy_above_hull_meV_per_atom": 252, "magnetic_order": "antiferromagnetic"}, "notes_on_the_results": {"notes": ["What a shell has below the lowest energy that is counted, as in the 2s bands of N, O and F, is left out, so its count can be short. That limit may run through a band here, so the marks and centres of N 2p and H 1s may depend on it."]}, "run_times": {"this_property": ["Our DFT code, r²SCAN+rVV10 single point with density of states (58 atoms, 4×4×4 k-mesh, 9×9×9 k-mesh for the density of states, spin-polarised): 6.4 min on 16 vCPUs (AMD EPYC)."]}}